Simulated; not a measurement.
{"formula": "Rb2Zn3PuF12", "space_group": "C2/m", "property": "Bader charges", "method": {"name": "r²SCAN+U (U = 1 eV on Pu), with Bader's analysis of the density", "program": "our DFT code", "known_error": "In our tests on over 100 crystals, our DFT code's and VASP's mean charges of an element differed by 0.01 e in the median, and by about 0.3 e at most, in perchlorates, where our DFT code's match a calculation with all the electrons."}, "notes": ["A Bader charge is not an oxidation state: in a salt it's usually smaller, and in an alloy it also counts how the atoms share the space.", "Our own script averages the atoms' charges, and gives any maximum of the density on a bond between two like atoms of a non-metal or metalloid to those atoms.", "The values leave out spin–orbit coupling.", "The remaining notes are on the crystal's structure and ground state.", "r²SCAN+U can choose the wrong magnetic order, or give one to a crystal that really has none."], "caution": "The crystal's structure or ground state is in some doubt; see the notes after the results.", "values": {"mean_charges_e": {"Rb": 0.93, "Zn": 1.52, "Pu": 2.8, "F": -0.77}, "mean_basin_volumes_Å3": {"Rb": 26.8, "Zn": 8.7, "Pu": 15.2, "F": 14.3}}, "structure": {"cell": {"a": 11.737, "b": 7.468, "c": 7.043, "beta": 119.91}, "sites": [["Rb", "4i", 0.391, 0, 0.1019], ["Zn", "2a", 0, 0, 0], ["Zn", "4f", 0.25, 0.25, 0.5], ["Pu", "2c", 0, 0, 0.5], ["F", "4i", 0.1209, 0, 0.8675], ["F", "4i", 0.2467, 0, 0.5927], ["F", "8j", 0.0856, 0.1927, 0.2237], ["F", "8j", 0.1221, 0.2569, 0.6185]], "relaxed_in": "r²SCAN+U (U = 1 eV on Pu)", "starting_structure": "a calculated one from the Alexandria database"}, "ground_state": {"method": "r²SCAN+U", "program": "our DFT code", "energy_above_hull_meV_per_atom": 61, "magnetic_order": "ferromagnetic", "kind_of_order_is_decided_in_this_method": false}, "notes_on_the_results": {"notes": ["The remaining notes are on the crystal's structure and ground state.", "The crystal's relaxation moved far from the starting structure.", "The crystal's relaxation began in space group R-3m with 18 atoms in the primitive cell, and didn't keep that symmetry.", "The ground state's moments on plutonium are the spins alone, without the orbital moments that spin–orbit coupling brings. The real moments on plutonium, and their order, may be quite different, or they may vanish.", "The magnetic order is undecided, since the lowest states are too close to rank with confidence."]}, "run_times": {"this_property": ["Our DFT code, r²SCAN+U single point with Bader charges (18 atoms, 180 k-points, spin-polarised): 50 s on 16 vCPUs (Intel Xeon)."]}}